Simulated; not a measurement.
{"series": "A free film of tetragonal (P4₂/nmc) Hf0.5Zr0.5O2 with (001) faces, 6 layers of cations thick, bare", "what_changes": "the strain", "about": "These values are gathered from the members' own records, and the series may have further members that aren't given here. A pair of members is compared in the methods that have both. The methods disagree on it if two put it in opposite orders, each by more than any stated margin, and it's otherwise too close to tell if one is within that margin. Signs are counted likewise. A percentage is null where the mean size is within the margin. Agreement between methods doesn't show that they're right.", "quantities": [{"quantity": "the mean surface energy of its two faces, in J/m²", "methods_and_checks": ["Single points, in VASP unless another code is named, on r²SCAN+rVV10 structures that the learned potential PET-MAD searched, at 0 K with static nuclei. One-shot HSE06 is HSE06's energy and levels on r²SCAN+rVV10's orbitals, without self-consistency. r²SCAN+rVV10's bare surface energies, as means over Wulff shapes, against 17 measured on oxides, nearly all by calorimetry on powders: 28% off on average (our mark is 25%), and 7 are too large in size; the changes between them are 79% off (mark 50%), and 37 of 49 go the right way. This missed our marks. The measurements disagree too: monoclinic ZrO2 has 3.45 J/m² by its heat of solution (Radha et al., 2009), and 1.93 by that of adsorbing water (Drazin and Castro, 2015). r²SCAN+rVV10's shifts of the outer atoms, against 18 from diffraction on TiO2, Al2O3, MgO and ZnO: 64% off on average (our mark is 40%), and 12 are too large in size; 16 of 18 have the right sign. This missed our marks. A search with twice the effort, from another seed, found a lower form, by over 0.02 J/m², in 0 of 40 bare films that keep their phase. The largest gain was 0.00 J/m², or 0% of their mean surface energy. The records give the forms so found, but a film with no such start may have missed as much."], "members": [{"member": "at -3% biaxial strain", "r²SCAN+rVV10": 1.619, "r²SCAN": 1.326, "PBEsol": 1.306, "LDA": 1.65, "one-shot HSE06": 1.206, "HSE06": 1.206}, {"member": "at -1.5% biaxial strain", "note": "A film that we count as having left this phase is 0.04 J/m² lower in r²SCAN+rVV10.", "r²SCAN+rVV10": 1.676, "r²SCAN": 1.391, "PBEsol": 1.365, "LDA": 1.694, "one-shot HSE06": 1.267, "HSE06": 1.267}, {"member": "at its crystal's own lattice", "note": "A film that we count as having left this phase is 0.13 J/m² lower in r²SCAN+rVV10. Any faces with which it leaves its phase are passed over, so its faces needn't be those that it has at other thicknesses.", "r²SCAN+rVV10": 1.702, "r²SCAN": 1.427, "PBEsol": 1.395, "LDA": 1.704, "one-shot HSE06": 1.298, "HSE06": 1.298}, {"member": "at +1.5% biaxial strain", "note": "A film that we count as having left this phase is 0.19 J/m² lower in r²SCAN+rVV10. Any faces with which it leaves its phase are passed over, so its faces needn't be those that it has at other thicknesses.", "r²SCAN+rVV10": 1.659, "r²SCAN": 1.371, "PBEsol": 1.317, "LDA": 1.611, "one-shot HSE06": 1.179, "HSE06": 1.179}, {"member": "at +3% biaxial strain", "note": "It keeps its phase only while its symmetry is held.", "r²SCAN+rVV10": 1.676, "r²SCAN": 1.41, "PBEsol": 1.381, "LDA": 1.668, "one-shot HSE06": 1.261, "HSE06": 1.264}, {"member": "with its lattice free", "note": "It has left its phase, as it was cut."}], "agreement": {"margin": 0.02, "all methods": {"on_each_member's_sign": {"agree": 5, "disagree": 0}, "on_each_pair's_order": {"agree": 3, "disagree": 1, "too_close_to_tell": 6}}, "r²SCAN against r²SCAN+rVV10": {"on_each_member's_sign": {"agree": 5, "disagree": 0}, "on_each_pair's_order": {"agree": 6, "disagree": 0, "too_close_to_tell": 4}, "mean_difference": -0.281, "mean_absolute_difference_as_percent_of_the_mean_size": 16.9, "mean_absolute_difference_in_changes_between_members_as_percent_of_their_mean_size": 36.6}, "PBEsol against r²SCAN+rVV10": {"on_each_member's_sign": {"agree": 5, "disagree": 0}, "on_each_pair's_order": {"agree": 5, "disagree": 0, "too_close_to_tell": 5}, "mean_difference": -0.314, "mean_absolute_difference_as_percent_of_the_mean_size": 18.8, "mean_absolute_difference_in_changes_between_members_as_percent_of_their_mean_size": 54.6}, "LDA against r²SCAN+rVV10": {"on_each_member's_sign": {"agree": 5, "disagree": 0}, "on_each_pair's_order": {"agree": 4, "disagree": 1, "too_close_to_tell": 5}, "mean_difference": -0.001, "mean_absolute_difference_as_percent_of_the_mean_size": 1.3, "mean_absolute_difference_in_changes_between_members_as_percent_of_their_mean_size": 100.5}, "one-shot HSE06 against r²SCAN+rVV10": {"on_each_member's_sign": {"agree": 5, "disagree": 0}, "on_each_pair's_order": {"agree": 6, "disagree": 1, "too_close_to_tell": 3}, "mean_difference": -0.424, "mean_absolute_difference_as_percent_of_the_mean_size": 25.5, "mean_absolute_difference_in_changes_between_members_as_percent_of_their_mean_size": 86.3}, "HSE06 against r²SCAN+rVV10": {"on_each_member's_sign": {"agree": 5, "disagree": 0}, "on_each_pair's_order": {"agree": 6, "disagree": 1, "too_close_to_tell": 3}, "mean_difference": -0.424, "mean_absolute_difference_as_percent_of_the_mean_size": 25.4, "mean_absolute_difference_in_changes_between_members_as_percent_of_their_mean_size": 85.2}}}, {"quantity": "the film's energy over the compound's usual crystal, in meV per cation", "methods_and_checks": ["Single points, in VASP unless another code is named, on r²SCAN+rVV10 structures that the learned potential PET-MAD searched, at 0 K with static nuclei. One-shot HSE06 is HSE06's energy and levels on r²SCAN+rVV10's orbitals, without self-consistency. r²SCAN+rVV10's bare surface energies, as means over Wulff shapes, against 17 measured on oxides, nearly all by calorimetry on powders: 28% off on average (our mark is 25%), and 7 are too large in size; the changes between them are 79% off (mark 50%), and 37 of 49 go the right way. This missed our marks. The measurements disagree too: monoclinic ZrO2 has 3.45 J/m² by its heat of solution (Radha et al., 2009), and 1.93 by that of adsorbing water (Drazin and Castro, 2015). r²SCAN+rVV10's shifts of the outer atoms, against 18 from diffraction on TiO2, Al2O3, MgO and ZnO: 64% off on average (our mark is 40%), and 12 are too large in size; 16 of 18 have the right sign. This missed our marks. A search with twice the effort, from another seed, found a lower form, by over 0.02 J/m², in 0 of 40 bare films that keep their phase. The largest gain was 0.00 J/m², or 0% of their mean surface energy. The records give the forms so found, but a film with no such start may have missed as much."], "members": [{"member": "at -3% biaxial strain", "r²SCAN+rVV10": 620.7, "r²SCAN": 580.6, "PBEsol": 538.9, "LDA": 551.9, "one-shot HSE06": 540.7, "HSE06": 539.1}, {"member": "at -1.5% biaxial strain", "note": "A film that we count as having left this phase is 0.04 J/m² lower in r²SCAN+rVV10.", "r²SCAN+rVV10": 557.5, "r²SCAN": 510.2, "PBEsol": 483.0, "LDA": 519.6, "one-shot HSE06": 478.8, "HSE06": 477.6}, {"member": "at its crystal's own lattice", "note": "A film that we count as having left this phase is 0.13 J/m² lower in r²SCAN+rVV10. Any faces with which it leaves its phase are passed over, so its faces needn't be those that it has at other thicknesses.", "r²SCAN+rVV10": 548.5, "r²SCAN": 494.1, "PBEsol": 478.6, "LDA": 538.8, "one-shot HSE06": 471.6, "HSE06": 470.5}, {"member": "at +1.5% biaxial strain", "note": "A film that we count as having left this phase is 0.19 J/m² lower in r²SCAN+rVV10. Any faces with which it leaves its phase are passed over, so its faces needn't be those that it has at other thicknesses.", "r²SCAN+rVV10": 578.3, "r²SCAN": 510.9, "PBEsol": 499.9, "LDA": 585.1, "one-shot HSE06": 481.0, "HSE06": 479.9}, {"member": "at +3% biaxial strain", "note": "It keeps its phase only while its symmetry is held.", "r²SCAN+rVV10": 676.9, "r²SCAN": 606.0, "PBEsol": 609.8, "LDA": 721.9, "one-shot HSE06": 597.5, "HSE06": 597.2}, {"member": "with its lattice free", "note": "It has left its phase, as it was cut.", "r²SCAN+rVV10": 397.3, "r²SCAN": 333.1, "PBEsol": 311.4, "LDA": 378.9, "one-shot HSE06": 293.2, "HSE06": 292.7}], "agreement": {"margin": 3.0, "all methods": {"on_each_member's_sign": {"agree": 6, "disagree": 0}, "on_each_pair's_order": {"agree": 12, "disagree": 2, "too_close_to_tell": 1}}, "r²SCAN against r²SCAN+rVV10": {"on_each_member's_sign": {"agree": 6, "disagree": 0}, "on_each_pair's_order": {"agree": 14, "disagree": 0, "too_close_to_tell": 1}, "mean_difference": -57.4, "mean_absolute_difference_as_percent_of_the_mean_size": 10.2, "mean_absolute_difference_in_changes_between_members_as_percent_of_their_mean_size": 13.7}, "PBEsol against r²SCAN+rVV10": {"on_each_member's_sign": {"agree": 6, "disagree": 0}, "on_each_pair's_order": {"agree": 15, "disagree": 0}, "mean_difference": -76.3, "mean_absolute_difference_as_percent_of_the_mean_size": 13.5, "mean_absolute_difference_in_changes_between_members_as_percent_of_their_mean_size": 8.2}, "LDA against r²SCAN+rVV10": {"on_each_member's_sign": {"agree": 6, "disagree": 0}, "on_each_pair's_order": {"agree": 13, "disagree": 2}, "mean_difference": -13.8, "mean_absolute_difference_as_percent_of_the_mean_size": 5.5, "mean_absolute_difference_in_changes_between_members_as_percent_of_their_mean_size": 43.5}, "one-shot HSE06 against r²SCAN+rVV10": {"on_each_member's_sign": {"agree": 6, "disagree": 0}, "on_each_pair's_order": {"agree": 14, "disagree": 0, "too_close_to_tell": 1}, "mean_difference": -86.1, "mean_absolute_difference_as_percent_of_the_mean_size": 15.3, "mean_absolute_difference_in_changes_between_members_as_percent_of_their_mean_size": 11.8}, "HSE06 against r²SCAN+rVV10": {"on_each_member's_sign": {"agree": 6, "disagree": 0}, "on_each_pair's_order": {"agree": 14, "disagree": 0, "too_close_to_tell": 1}, "mean_difference": -87.0, "mean_absolute_difference_as_percent_of_the_mean_size": 15.5, "mean_absolute_difference_in_changes_between_members_as_percent_of_their_mean_size": 11.7}}}, {"quantity": "the film's gap, in eV", "methods_and_checks": ["Single points, in VASP unless another code is named, on r²SCAN+rVV10 structures that the learned potential PET-MAD searched, at 0 K with static nuclei. One-shot HSE06 is HSE06's energy and levels on r²SCAN+rVV10's orbitals, without self-consistency. The crystals' ionisation energies in HSE06, one-shot or self-consistent, against 9 from photoemission on oxides and GaN: 7% off on average (our mark is 10%), and 3 are too large in size; the changes between them are 71% off (mark 50%), and 24 of 27 go the right way. This missed our marks. A search with twice the effort, from another seed, found a lower form, by over 0.02 J/m², in 0 of 40 bare films that keep their phase. The largest gain was 0.00 J/m², or 0% of their mean surface energy. The records give the forms so found, but a film with no such start may have missed as much. One-shot gaps are wider than self-consistent ones by 10% in TiO2, 32% in CeO2, and within 5% of them in our other compounds that had both."], "members": [{"member": "at -3% biaxial strain", "r²SCAN+rVV10": 4.36, "one-shot HSE06": 5.61, "HSE06": 5.5}, {"member": "at -1.5% biaxial strain", "note": "A film that we count as having left this phase is 0.04 J/m² lower in r²SCAN+rVV10.", "r²SCAN+rVV10": 4.21, "one-shot HSE06": 5.45, "HSE06": 5.34}, {"member": "at its crystal's own lattice", "note": "A film that we count as having left this phase is 0.13 J/m² lower in r²SCAN+rVV10. Any faces with which it leaves its phase are passed over, so its faces needn't be those that it has at other thicknesses.", "r²SCAN+rVV10": 4.07, "one-shot HSE06": 5.31, "HSE06": 5.19}, {"member": "at +1.5% biaxial strain", "note": "A film that we count as having left this phase is 0.19 J/m² lower in r²SCAN+rVV10. Any faces with which it leaves its phase are passed over, so its faces needn't be those that it has at other thicknesses.", "r²SCAN+rVV10": 4.29, "one-shot HSE06": 5.55, "HSE06": 5.43}, {"member": "at +3% biaxial strain", "note": "It keeps its phase only while its symmetry is held.", "r²SCAN+rVV10": 3.81, "one-shot HSE06": 5.09, "HSE06": 4.93}, {"member": "with its lattice free", "note": "It has left its phase, as it was cut.", "r²SCAN+rVV10": 4.82, "one-shot HSE06": 6.09, "HSE06": 5.97}], "agreement": {"margin": 0.05, "all methods": {"on_each_member's_sign": {"agree": 6, "disagree": 0}, "on_each_pair's_order": {"agree": 15, "disagree": 0}}, "one-shot HSE06 against r²SCAN+rVV10": {"on_each_member's_sign": {"agree": 6, "disagree": 0}, "on_each_pair's_order": {"agree": 15, "disagree": 0}, "mean_difference": 1.26, "mean_absolute_difference_as_percent_of_the_mean_size": 29.5, "mean_absolute_difference_in_changes_between_members_as_percent_of_their_mean_size": 5.0}, "HSE06 against r²SCAN+rVV10": {"on_each_member's_sign": {"agree": 6, "disagree": 0}, "on_each_pair's_order": {"agree": 15, "disagree": 0}, "mean_difference": 1.13, "mean_absolute_difference_as_percent_of_the_mean_size": 26.6, "mean_absolute_difference_in_changes_between_members_as_percent_of_their_mean_size": 3.7}}}, {"quantity": "the crystal's ionisation energy through the film's faces, as their mean, in eV", "methods_and_checks": ["Single points, in VASP unless another code is named, on r²SCAN+rVV10 structures that the learned potential PET-MAD searched, at 0 K with static nuclei. One-shot HSE06 is HSE06's energy and levels on r²SCAN+rVV10's orbitals, without self-consistency. The crystals' ionisation energies in HSE06, one-shot or self-consistent, against 9 from photoemission on oxides and GaN: 7% off on average (our mark is 10%), and 3 are too large in size; the changes between them are 71% off (mark 50%), and 24 of 27 go the right way. This missed our marks. A search with twice the effort, from another seed, found a lower form, by over 0.02 J/m², in 0 of 40 bare films that keep their phase. The largest gain was 0.00 J/m², or 0% of their mean surface energy. The records give the forms so found, but a film with no such start may have missed as much. One-shot gaps are wider than self-consistent ones by 10% in TiO2, 32% in CeO2, and within 5% of them in our other compounds that had both."], "members": [{"member": "at -3% biaxial strain", "r²SCAN+rVV10": 8.19, "one-shot HSE06": 8.91, "HSE06": 8.93}, {"member": "at -1.5% biaxial strain", "note": "A film that we count as having left this phase is 0.04 J/m² lower in r²SCAN+rVV10.", "r²SCAN+rVV10": 8.22, "one-shot HSE06": 8.94, "HSE06": 8.96}, {"member": "at its crystal's own lattice", "note": "A film that we count as having left this phase is 0.13 J/m² lower in r²SCAN+rVV10. Any faces with which it leaves its phase are passed over, so its faces needn't be those that it has at other thicknesses.", "r²SCAN+rVV10": 8.22, "one-shot HSE06": 8.93, "HSE06": 8.94}, {"member": "at +1.5% biaxial strain", "note": "A film that we count as having left this phase is 0.19 J/m² lower in r²SCAN+rVV10. Any faces with which it leaves its phase are passed over, so its faces needn't be those that it has at other thicknesses.", "r²SCAN+rVV10": 7.92, "one-shot HSE06": 8.65, "HSE06": 8.66}, {"member": "at +3% biaxial strain", "note": "It keeps its phase only while its symmetry is held.", "r²SCAN+rVV10": 7.78, "one-shot HSE06": 8.51, "HSE06": 8.52}, {"member": "with its lattice free", "note": "It has left its phase, as it was cut."}], "agreement": {"margin": 0.05, "all methods": {"on_each_member's_sign": {"agree": 5, "disagree": 0}, "on_each_pair's_order": {"agree": 7, "disagree": 0, "too_close_to_tell": 3}}, "one-shot HSE06 against r²SCAN+rVV10": {"on_each_member's_sign": {"agree": 5, "disagree": 0}, "on_each_pair's_order": {"agree": 7, "disagree": 0, "too_close_to_tell": 3}, "mean_difference": 0.722, "mean_absolute_difference_as_percent_of_the_mean_size": 9.0, "mean_absolute_difference_in_changes_between_members_as_percent_of_their_mean_size": 4.2}, "HSE06 against r²SCAN+rVV10": {"on_each_member's_sign": {"agree": 5, "disagree": 0}, "on_each_pair's_order": {"agree": 7, "disagree": 0, "too_close_to_tell": 3}, "mean_difference": 0.736, "mean_absolute_difference_as_percent_of_the_mean_size": 9.1, "mean_absolute_difference_in_changes_between_members_as_percent_of_their_mean_size": 3.4}}}, {"quantity": "the mean surface stress, in N/m", "methods_and_checks": ["Single points, in VASP unless another code is named, on r²SCAN+rVV10 structures that the learned potential PET-MAD searched, at 0 K with static nuclei. One-shot HSE06 is HSE06's energy and levels on r²SCAN+rVV10's orbitals, without self-consistency. It hasn't been checked against measurements. A search with twice the effort, from another seed, found a lower form, by over 0.02 J/m², in 0 of 40 bare films that keep their phase. The largest gain was 0.00 J/m², or 0% of their mean surface energy. The records give the forms so found, but a film with no such start may have missed as much."], "members": [{"member": "at -3% biaxial strain", "r²SCAN+rVV10": 3.95}, {"member": "at -1.5% biaxial strain", "note": "A film that we count as having left this phase is 0.04 J/m² lower in r²SCAN+rVV10.", "r²SCAN+rVV10": 3.0}, {"member": "at its crystal's own lattice", "note": "A film that we count as having left this phase is 0.13 J/m² lower in r²SCAN+rVV10. Any faces with which it leaves its phase are passed over, so its faces needn't be those that it has at other thicknesses.", "r²SCAN+rVV10": 2.09}, {"member": "at +1.5% biaxial strain", "note": "A film that we count as having left this phase is 0.19 J/m² lower in r²SCAN+rVV10. Any faces with which it leaves its phase are passed over, so its faces needn't be those that it has at other thicknesses.", "r²SCAN+rVV10": -2.26}, {"member": "at +3% biaxial strain", "note": "It keeps its phase only while its symmetry is held.", "r²SCAN+rVV10": 0.01}]}]}